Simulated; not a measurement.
{"formula": "Pr2NiO4", "space_group": "P4_2/ncm", "property": "dielectric response", "method": {"name": "r²SCAN+U (U = 2.4 eV on Ni) finite displacements for the vibrations and the Born charges, by forces and Berry phases, and HSE06 perturbation theory for the electronic permittivity, at 0 K, in its magnetic order and averaged over that order's domains", "program": "our DFT code", "known_error": "In our tests of this method on magnetic insulators in which HSE06 gave a value, most of them with a U, the electronic permittivity was typically 5% from the measured one (12 crystals, whose mean errors reached 10%), and the static one typically 7% (15, many measured at room temperature, whose mean errors reached 21%), but no tested crystal had 4f in the core."}, "notes": ["Perturbation theory here doesn't take r²SCAN with spin, so the electronic permittivity is HSE06's, on the same structure.", "The indices and the reflectance, at normal incidence, hold well below the gap and above the vibrations, and the polarisability is by Clausius and Mossotti's relation. A single permittivity is a mean over directions, and the single index and the reflectance follow from the mean electronic permittivity. The principal indices are listed lowest first, and the birefringence is their spread.", "Tensors have x along a and y in the plane of a and b, and a Born tensor is that of the atom at its site's listed position, with a row for each direction of the field. An element's sites are numbered in the structure's order.", "The listed frequencies are harmonic, at Γ and transverse, with each degenerate set given once. Stability away from Γ wasn't calculated.", "The remaining notes are on the crystal's structure and ground state.", "Pr is calculated as trivalent, with its 4f electrons held in the core, so their moment and levels are left out. Its PAW file is pslibrary's, regenerated with an added f projector that was set by agreement with VASP.", "Pr's filled 4f level can really lie above the anions' bands, and narrow the gap greatly.", "In our tests on oxides of divalent Mn or Ni, the gap in r²SCAN with a U was mostly too narrow, by up to 1.8 eV.", "r²SCAN+U can choose the wrong magnetic order, or give one to a crystal that really has none."], "values": {"static_permittivity": 19.0, "electronic_permittivity": 4.56, "ionic_permittivity": 14.4, "refractive_index": 2.14, "principal_refractive_indices": [2.11, 2.11, 2.187], "birefringence": 0.077, "reflectance_below_the_gap": 0.131, "electronic_polarisability_Å3_per_formula_unit": 12.1, "static_permittivity_tensor": [[18.8, 0, 0], [0, 18.8, 0], [0, 0, 19.4]], "electronic_permittivity_tensor": [[4.45, 0, 0], [0, 4.45, 0], [0, 0, 4.78]], "born_charges_e": [{"site": "Pr", "mean": 4.04, "tensor": [[3.83, 0.18, 0.05], [0.18, 3.83, 0.05], [0.15, 0.15, 4.48]]}, {"site": "Ni", "mean": 1.81, "tensor": [[1.8, 0.02, 0], [0.02, 1.8, 0], [0.1, 0.1, 1.82]]}, {"site": "O1", "mean": -2.36, "tensor": [[-2.43, 0.03, 0], [0.03, -2.43, 0], [0, 0, -2.21]]}, {"site": "O2", "mean": -2.41, "tensor": [[-2.5, 0.12, 0], [0.12, -2.5, 0], [0, 0, -2.24]]}, {"site": "O3", "mean": -2.56, "tensor": [[-2.26, 0.07, 0.22], [0.07, -2.26, 0.22], [0.3, 0.3, -3.16]]}], "infrared_active_frequencies_cm-1": [74, 121, 139, 158, 162, 178, 187, 240, 264, 283, 299, 324, 350, 370, 372, 432, 507, 624, 661], "permittivity_that_each_adds": [0.0, 0.0, 0.0, 1.3, 0.08, 4.55, 0.5, 1.18, 3.08, 1.22, 0.1, 0.26, 0.91, 0.09, 0.72, 0.05, 0.14, 0.12, 0.11], "other_optical_frequencies_cm-1": [81, 107, 114, 126, 129, 132, 136, 140, 140, 141, 142, 159, 167, 172, 184, 191, 217, 218, 234, 237, 251, 261, 280, 304, 311, 314, 326, 340, 350, 354, 360, 367, 394, 443, 460, 475, 502, 531, 589, 704], "highest_polar_longitudinal_frequency_cm-1": 690}, "structure": {"origin_choice": 2, "cell": {"a": 5.518, "c": 12.312}, "sites": [["Pr", "8i", 0.0125, 0.0125, 0.1361], ["Ni", "4c", 0, 0, 0.5], ["O", "4a", 0.75, 0.25, 0], ["O", "4e", 0.25, 0.25, 0.4781], ["O", "8i", 0.0426, 0.0426, 0.6776]], "relaxed_in": "r²SCAN+U (U = 2.4 eV on Ni)", "starting_structure": "a measured one from the Crystallography Open Database"}, "ground_state": {"method": "r²SCAN+U", "program": "our DFT code", "energy_above_hull_meV_per_atom": 10, "magnetic_order_without_4f_moments": "antiferromagnetic"}, "notes_on_the_results": {"notes": ["Of the 14.4 that the ions add to the mean permittivity, 4.55 comes from the vibration at 178 cm⁻¹ (kinetic energy 41% Ni, 31% O and 28% Pr), 3.08 from that at 264 cm⁻¹ (70% O and 21% Ni) and 1.30 from that at 158 cm⁻¹ (76% Ni and 16% O). The polar vibrations' mean frequency, weighted by what each adds and taken over inverse squares, is 215 cm⁻¹.", "The lowest optical vibration's kinetic energy is 75% Pr, 15% Ni and 10% O, and the highest one's 100% O.", "The structure's symmetry forbids piezoelectricity.", "A comparison in PBEsol, with a U of 6.2 eV on Ni, on the crystal relaxed again, gave no result. One of its runs stopped before its end. That relaxation, and any run in PBEsol with phonons or Berry phases, count in this record's times, but not in its values."]}, "run_times": {"this_property": ["Our DFT code, r²SCAN+U finite-difference Γ-point phonons with their ground state (28 atoms, 75 k-points, spin-polarised): 60 min on 16 vCPUs (Intel Xeon).", "Our DFT code, r²SCAN+U single point with Berry-phase polarisation, 22 runs (28 atoms, 108 k-points, spin-polarised): 37 s to 4.1 min each on 16 vCPUs, summing to 39 min.", "Our DFT code, HSE06 single point (28 atoms, 16 k-points, spin-polarised): 6.7 min on 16 vCPUs (Intel Xeon).", "Our DFT code, HSE06 DFPT permittivity and Born charges with their ground state (28 atoms, 16 k-points, spin-polarised): 19 min on 32 vCPUs (Intel Xeon).", "Our DFT code, PBEsol+U single point (28 atoms, 32 k-points, spin-polarised): 46 s on 4 vCPUs (AMD EPYC).", "Our DFT code, PBEsol+U single point (28 atoms, 100 k-points, spin-polarised): 32 s on 16 vCPUs (AMD EPYC).", "Our DFT code, PBEsol+U relaxation (28 atoms, 32 k-points, spin-polarised, 7 steps): 2.0 min on 16 vCPUs (AMD EPYC).", "Our DFT code, PBEsol+U single point with band energies, 2 runs (28 atoms, 100 k-points, spin-polarised): 40 s (bands at 25 k-points) and 44 s (bands at 89 k-points) on 16 vCPUs (AMD EPYC).", "Our DFT code, PBEsol+U DFPT Γ-point phonons, permittivity and Born charges with their ground state, unfinished (28 atoms, 48 k-points, spin-polarised): 78 min on 16 vCPUs (Intel Xeon).", "Together these used 60 vCPU-hours."]}}